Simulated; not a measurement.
{"formula": "RaSr(O2)2", "space_group": "C2/m", "property": "relaxed structure and formation energy", "method": {"name": "r²SCAN", "program": "dft", "known_error": "On oxides and halides in our tests, it missed measured formation enthalpies by 0.07 eV per atom and volumes by 1% on average."}, "notes": ["A learned potential took the relaxation's first steps, and DFT finished it. No distortion of lower symmetry was looked for, except any that an order of spins or orbitals brings, so the crystal may be unstable against one.", "The values with spin–orbit coupling rest on a further run, with no atom moved. All the others leave it out.", "The hull is built from a list of measured and predicted phases of these elements, in the same method. Most of those were relaxed by a learned potential and then loosely by DFT, which in a few left the potential's cell as it was.", "A label such as O1 counts that element's sites, in the structure's order.", "The formation energy is relative to bcc Ra, fcc Sr (ferromagnetic in r²SCAN, unlike the real metal; the moments lower that metal by about 8 meV per Sr atom) and O₂ molecules.", "Our list of phases has no other structure of this formula, so none was compared.", "Nearly all the compounds of Ra from which the hull is built are copies of like elements' compounds, so a missing competing phase is likelier than usual.", "Radium has no stable isotope, so this crystal is radioactive.", "The gap in r²SCAN is typically 20 to 30% too narrow, by our tests."], "values": {"formation_energy_eV_per_atom": -1.973, "energy_above_hull_meV_per_atom": 59, "cohesive_energy_eV_per_atom": 4.41, "band_gap_eV": 3.12, "gap_is_direct": false, "least_direct_gap_eV": 3.4, "density_g_per_cm3": 6.17, "volume_Å3_per_atom": 16.93, "magnetic_order": "none", "formation_energy_with_spin_orbit_eV_per_atom": -1.972, "band_gap_with_spin_orbit_eV": 3.12, "least_direct_gap_with_spin_orbit_eV": 3.4, "dimensions_of_bonding": 3, "is_polar": false, "nearest_neighbours_Å": {"O–O": 1.48, "Sr–O": 2.44, "Ra–O": 2.74}, "neighbours": {"Ra": "10 O at 2.74 to 3.09 Å", "Sr": "8 O (2 at 2.44, 2 at 2.50 and 4 at 2.75 Å)", "O1": "1 O at 1.48 Å, 3 Sr (1 at 2.50 and 2 at 2.75 Å) and 2 Ra at 3.02 and 3.09 Å", "O2": "1 O at 1.48 Å, 1 Sr at 2.44 Å and 3 Ra (2 at 2.74 and 1 at 2.80 Å)"}, "shortest_distances_of_other_pairs_Å": {"Ra–Sr": 3.97}, "lowest_mixture_of_other_formulas": [{"formula": "RaO2", "space_group": "I4/mmm", "share_of_atoms": 0.5, "formation_energy_eV_per_atom": -1.966, "structure_is_by_analogy": true}, {"formula": "SrO2", "space_group": "C2/c", "share_of_atoms": 0.5, "formation_energy_eV_per_atom": -2.097, "structure_is_from": "OQMD"}], "energy_above_that_mixture_meV_per_atom": 59}, "structure": {"cell": {"a": 6.483, "b": 5.287, "c": 5.933, "beta": 92.58}, "sites": [["Ra", "2a", 0, 0, 0], ["Sr", "2d", 0, 0.5, 0.5], ["O", "4i", 0.114, 0, 0.4996], ["O", "4i", 0.4276, 0, 0.0927]], "relaxed_in": "r²SCAN", "before_relaxation": {"source": "a guess, made by putting other elements into another crystal's structure, with its cell estimated from like compounds, by learned potentials and a fit to DFT's volumes", "space_group": "C2/m", "cell": {"a": 6.411, "b": 5.251, "c": 6.069, "beta": 90.29}, "sites": [["Ra", "2a", 0, 0, 0], ["Sr", "2d", 0, 0.5, 0.5], ["O", "4i", 0.114, 0, 0.478], ["O", "4i", 0.4331, 0, 0.1002]]}}, "notes_on_the_results": {"notes": ["Through its 10 O, Ra shares faces with 4 Sr, edges with 8 Ra and 2 Sr, and corners with 2 Sr. Through its 8 O, Sr shares faces with 4 Ra, edges with 2 Ra and 6 Sr, and corners with 2 Ra.", "The SrO₂ in the mixture lies 9 meV per atom below a measured form, which is in space group I4/mmm (COD 1010114).", "The relaxed crystal is itself among the listed phases, one built by analogy with a form of BaSrO₄.", "No moments survive from a start with parallel spins.", "The band gap is indirect, from the zone-boundary point k = (1, 0, −0.5) to the zone-boundary point k = (0.5, 0.5, −0.5). The least direct gap lies at the zone-boundary point k = (0.5, 0.5, −0.5). Here k is in the reciprocal axes of the conventional cell."]}, "run_times": {"relaxation_and_ground_state": ["The learned potential PET-MAD, first guess at the structure, which DFT may not use (6 atoms): 11 s on 4 vCPUs (Intel Xeon).", "r²SCAN single point, 3 runs (6 atoms): from 7 s (60 k-points) to 27 s (100 k-points, spin-polarised) on 4 vCPUs (Intel Xeon), summing to 54 s.", "r²SCAN relaxation (6 atoms, 100 k-points, 8 steps): 53 s on 4 vCPUs (Intel Xeon).", "r²SCAN single point with band energies, 5 runs (6 atoms, 100 k-points): from 7 s (bands at 15 k-points) to 18 s (bands at 152 k-points) on 4 vCPUs (Intel Xeon), summing to 52 s.", "r²SCAN+SOC single point with band energies (6 atoms, 60 k-points, bands at 11 k-points): 34 s on 4 vCPUs (Intel Xeon).", "Together these used 14 vCPU-minutes."]}}